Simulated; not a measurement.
{"formula": "TaNb2C2", "space_group": "Immm", "property": "electric field gradients and quadrupole couplings", "method": {"name": "r²SCAN", "program": "dft", "known_error": "In our tests on 74 crystals, 83 quadrupole couplings of various elements lay typically 10% from the measured ones, and within 25% four times in five, though small ones can be far off."}, "notes": ["The gradients are for atoms at rest. Vzz is the tensor's principal value of largest size. A coupling is the size of eQVzz/h, for the isotope's tabulated quadrupole moment Q (Stone, IAEA, INDC(NDS)-0833, 2021).", "Spin–orbit coupling is left out, which can move the gradients at and beside Ta. In our tests it moved some heavy elements' by next to nothing, and Bi's in Bi₂Se₃ by over half."], "caution": "Some of these results are doubtful; see the notes after them.", "values": {"sites": {"Ta": {"Vzz_1e21_V_per_m2": 33.8, "asymmetry": 0.04, "isotope": "181Ta", "quadrupole_coupling_size_MHz": 2592, "highest_NQR_line_MHz": 555}, "Nb": {"Vzz_1e21_V_per_m2": -4.09, "asymmetry": 0.37, "Vzz_axis": "along b (towards a neighbouring C)", "isotope": "93Nb", "quadrupole_coupling_size_MHz": 31.6, "highest_NQR_line_MHz": 5.21}, "C": {"Vzz_1e21_V_per_m2": 0.43, "asymmetry": 0.35}}}, "structure": {"cell": {"a": 3.106, "b": 4.499, "c": 9.339}, "sites": [["Ta", "2a", 0, 0, 0], ["Nb", "4i", 0, 0, 0.3243], ["C", "4j", 0.5, 0, 0.1662]], "relaxed_in": "r²SCAN", "starting_structure": "a calculated one from the Alexandria database"}, "ground_state": {"method": "r²SCAN", "program": "dft", "energy_above_hull_meV_per_atom": 42, "magnetic_order": "none"}, "notes_on_the_results": {"notes": ["By Löwdin's projections, Nb's d orbitals hold 4.08 electrons, and dxy + dx²−y² − (dxz + dyz)/2 − dz² is +0.05, with z along the axis of Vzz. These counts move charge from anions to cations, so they compare only between sites with like neighbours, and to about 0.03 electron. A positive imbalance makes Vzz more positive, but uneven p orbitals, which aren't counted, often outweigh it.", "At Ta and C, a coarser mesh of k-points may change the gradient by up to a quarter, or by 0.04 × 10²¹ V/m² where it is small."]}, "run_times": {"this_property": ["r²SCAN single point with electric field gradients (5 atoms, 6,561 k-points): 11 s on 16 vCPUs (AMD EPYC).", "r²SCAN single point with electric field gradients (5 atoms, 2,880 k-points): 19 s on 4 vCPUs (AMD EPYC).", "r²SCAN single point (5 atoms, 1,536 k-points): 13 s on 4 vCPUs (AMD EPYC).", "Together these used 5.1 vCPU-minutes."]}}